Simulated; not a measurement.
{"material": "amorphous SiO₂/largely crystalline HfO₂ with an oxide layer of 50% Bi and 50% Ge", "family": "dipole layers between amorphous silica and largely crystalline hafnia", "design": {"dopant": "Ge", "codopant": "Bi", "share": 50}, "added_cations_1e14_per_cm2": {"Bi": 3.63, "Ge": 3.63}, "method": "Learned potentials made this structure. NEP89 quenched the two films, and PET-MAD relaxed them, and then, with every mass set to 25 u, melted the middle of the stack at 5000 K, held it at 3200 K for 4.5 ps, cooled it to 1400 K in 9 ps and then to 100 K, and relaxed it. r²SCAN at 500 eV (PAW, Γ point, dipole correction) then relaxed it for up to 12 steps, towards 0.12 eV/Å. Atoms tagged 0 stayed where the potentials put them, and those tagged 2 moved as one body. The undoped stacks' and crystalline oxides' values were calculated beforehand in the DFT code, with the same PAW files. A threshold shift is the vacuum step of a blank, which is the same stack with a layer of HfO₂, less this stack's.", "check_against_measurements": "This method missed its check: for six elements, differences between mean shifts were 0.32 V off, where 0.25 was allowed and predicting no change gives 0.44. That supports a large change's direction, and not its size. The other quantities are unchecked. No measured shift was compared for Bi. No measured shift was compared for Ge.", "limits": "There is no silicon channel, gate metal or fixed charge, and the layer was put at the interface by hand. The potentials have no explicit long-range electrostatics. PET-MAD's energies favour large dipoles more than r²SCAN's do, so it probably exaggerates differences between layers. The slab's free faces can set its gap. The melt's height is fixed by an assumed volume for each oxide, which the added thickness mostly repeats.", "note": "This is one small glass. Its step scatters from glass to glass by 0.6 to 1.2 V, depending on the layer, so only the mean of many is a prediction. A state's shares are as the DFT code divides it among the atoms, and another division would give other shares.", "zero_of_the_shifts": "The blank only adds HfO₂ to HfO₂, which should shift nothing, yet its vacuum step lies 0.26 ± 0.05 V from that of the stack with no layer, for an unknown cause. So the zero of these shifts is unsure by about that much, and those from the blank were mostly more negative than the measured ones.", "threshold_shift_of_all_cells_V": {"mean": -0.493, "standard_error": 0.067, "cells": 128, "mean_from_the_stack_with_no_layer": -0.228}, "r2SCAN": {"vacuum_step_hafnia_less_silica_eV": -0.477, "slab_gap_eV": 3.155, "highest_filled_state_shares": {"Si": 0.0, "O": 0.94, "Hf": 0.06, "Ge": 0.0, "Bi": 0.0}, "lowest_empty_state_shares": {"Si": 0.03, "O": 0.45, "Hf": 0.02, "Ge": 0.0, "Bi": 0.49}, "threshold_shift_V": -0.683, "largest_force_left_eV_per_angstrom": 0.114, "dopants": {"Bi": {"effective_coordination_number": 3.46, "oxygen_bond_angstrom": 2.173, "share_of_its_oxygens_on_Si": 0.46, "share_of_its_oxygens_on_Hf": 0.46}, "Ge": {"effective_coordination_number": 4.11, "oxygen_bond_angstrom": 1.761, "share_of_its_oxygens_on_Si": 0.4, "share_of_its_oxygens_on_Hf": 0.47}}, "Si_O_Si_bridges": 39, "oxygens_on_one_Si": 18, "O_O_bonds": 0}, "structure_from_the_learned_potentials": {"cell_angstrom": [10.5, 10.5, 30.0], "elements": "Si Si O O Si O Si O Si Si O O O O O O Si O O Si O O Si O O O O O Si O O O O Si O O Si Si O O Si O Si Si O O Si Si O O O O O O Si O O O O O O O Si O O Si O Si Si O O Si O O O O O O Hf O Hf O O O Hf O O O O O O O Hf O O Hf O O O Hf O Hf Hf Hf Hf O Hf O Hf Hf O Hf O O O O O Hf O O Hf Hf O O Hf Hf O O O O O O O O O Hf Hf O O O Hf O Hf Hf Ge O O O Bi O O O Bi Ge O O O Ge Bi O O O O Ge Bi O", "tags": "0101000011100001110111100100111111100110000111000101011000111001111011102221111221112111112212221111212212212112212121122121211112111222112111121111111111111111111111", "positions_angstrom": [[4.026, 0.804, 6.33], [3.827, 4.798, 11.999], [7.85, 9.579, 5.484], [2.609, 8.215, 10.296], [6.425, 9.243, 6.242], [7.815, 1.216, 8.698], [9.622, 6.257, 6.16], [5.628, 2.714, 8.978], [3.046, 6.68, 9.932], [0.341, 3.527, 14.043], [2.811, 5.911, 11.363], [0.784, 2.546, 5.64], [5.471, 4.987, 5.691], [0.204, 5.222, 5.459], [9.85, 6.064, 7.778], [4.67, 6.763, 9.504], [6.672, 1.735, 9.725], [5.316, 9.928, 15.657], [6.724, 6.075, 7.752], [6.312, 6.292, 9.317], [10.454, 4.677, 10.042], [9.706, 0.706, 15.887], [10.23, 4.965, 11.626], [9.876, 7.841, 5.813], [8.093, 5.905, 5.65], [5.858, 0.502, 10.334], [2.8, 4.302, 5.579], [1.184, 4.244, 7.652], [5.007, 8.656, 14.684], [7.553, 2.496, 10.846], [1.836, 6.206, 8.969], [2.783, 2.184, 9.116], [8.233, 9.665, 10.128], [4.071, 3.246, 9.128], [4.029, 3.859, 10.674], [3.598, 0.368, 7.864], [8.024, 10.09, 8.608], [1.174, 8.935, 10.712], [5.179, 7.257, 15.418], [4.524, 2.376, 6.174], [1.084, 0.961, 5.943], [5.212, 10.276, 5.858], [9.383, 9.387, 6.054], [8.653, 8.206, 10.664], [8.647, 4.994, 11.818], [1.178, 9.084, 12.341], [1.238, 4.073, 6.04], [2.177, 0.593, 8.653], [4.113, 4.438, 7.831], [2.814, 6.616, 16.508], [6.049, 7.687, 5.844], [1.497, 10.344, 9.911], [2.629, 0.649, 5.462], [10.271, 8.196, 10.265], [3.094, 3.216, 14.758], [6.734, 9.429, 7.844], [9.28, 9.691, 7.659], [1.032, 0.646, 7.53], [6.429, 4.956, 10.188], [1.581, 2.561, 14.504], [8.221, 8.683, 14.877], [10.432, 10.447, 5.361], [4.257, 4.004, 6.274], [7.511, 7.26, 9.942], [0.207, 6.388, 12.174], [7.574, 7.98, 13.604], [8.43, 8.226, 12.252], [0.467, 5.274, 8.672], [8.757, 2.011, 15.573], [3.272, 4.065, 13.344], [8.791, 2.956, 16.865], [6.55, 6.152, 6.157], [5.494, 9.822, 23.827], [7.96, 8.403, 22.484], [2.945, 9.945, 23.94], [3.792, 4.806, 18.543], [8.863, 4.335, 19.225], [0.224, 1.355, 21.916], [9.046, 8.013, 16.545], [10.468, 9.973, 23.983], [9.796, 1.399, 23.63], [6.534, 2.901, 20.014], [0.217, 8.28, 21.906], [0.597, 4.925, 14.821], [9.563, 4.736, 23.497], [0.438, 3.758, 12.441], [6.081, 8.725, 13.389], [6.596, 6.424, 20.254], [1.308, 2.89, 20.152], [0.26, 4.709, 21.846], [3.056, 6.603, 23.868], [7.984, 4.551, 22.313], [2.742, 3.068, 18.337], [0.56, 3.062, 23.777], [8.429, 6.428, 23.958], [6.716, 10.007, 22.257], [10.328, 6.688, 17.99], [4.096, 1.698, 17.664], [5.379, 4.97, 21.86], [5.272, 1.198, 19.559], [5.524, 1.346, 22.021], [1.072, 5.775, 16.617], [4.199, 8.285, 23.378], [1.889, 3.058, 22.251], [5.514, 1.309, 16.119], [2.712, 8.312, 21.964], [1.601, 10.008, 22.334], [1.096, 4.376, 18.075], [4.251, 1.099, 23.631], [4.689, 5.756, 16.872], [1.826, 10.168, 16.023], [9.621, 8.078, 23.535], [0.369, 6.488, 23.839], [5.454, 8.326, 21.656], [2.79, 4.85, 22.023], [8.153, 6.32, 16.66], [5.777, 1.789, 24.639], [0.151, 5.044, 19.802], [3.716, 0.431, 12.107], [8.647, 3.008, 24.339], [6.925, 6.377, 22.44], [7.978, 6.127, 18.65], [8.035, 0.918, 22.909], [4.939, 7.346, 18.191], [4.319, 4.986, 23.532], [5.999, 8.41, 19.569], [6.717, 10.262, 20.272], [6.566, 1.335, 17.925], [7.24, 1.618, 15.213], [3.475, 3.063, 23.702], [5.48, 4.612, 15.368], [1.445, 6.51, 20.251], [10.123, 9.382, 17.836], [5.548, 6.815, 23.815], [2.729, 1.194, 22.11], [1.683, 6.512, 22.27], [5.315, 4.494, 19.875], [1.127, 1.367, 18.16], [6.007, 4.341, 24.319], [4.057, 1.918, 14.792], [8.048, 2.59, 18.654], [4.53, 9.837, 19.121], [0.318, 8.173, 19.57], [6.836, 2.856, 23.399], [0.484, 0.179, 16.975], [9.255, 1.4, 19.587], [7.698, 8.186, 18.439], [0.974, 10.152, 20.3], [2.34, 0.167, 13.7], [9.444, 2.798, 14.323], [9.363, 6.656, 20.207], [1.998, 8.354, 18.693], [3.424, 8.858, 17.401], [7.254, 4.071, 11.451], [3.527, 8.86, 14.026], [6.32, 4.905, 18.143], [3.004, 3.969, 16.201], [6.066, 5.254, 13.888], [1.436, 7.146, 13.662], [4.953, 5.823, 12.604], [3.972, 2.781, 19.996], [6.492, 3.792, 12.981], [7.372, 6.396, 13.806], [0.437, 1.296, 19.926], [4.898, 9.516, 11.324], [0.235, 7.454, 15.467]]}, "structure_after_r2SCAN": {"cell_angstrom": [10.5, 10.5, 30.0], "elements": "Si Si O O Si O Si O Si Si O O O O O O Si O O Si O O Si O O O O O Si O O O O Si O O Si Si O O Si O Si Si O O Si Si O O O O O O Si O O O O O O O Si O O Si O Si Si O O Si O O O O O O Hf O Hf O O O Hf O O O O O O O Hf O O Hf O O O Hf O Hf Hf Hf Hf O Hf O Hf Hf O Hf O O O O O Hf O O Hf Hf O O Hf Hf O O O O O O O O O Hf Hf O O O Hf O Hf Hf Ge O O O Bi O O O Bi Ge O O O Ge Bi O O O O Ge Bi O", "tags": "0101000011100001110111100100111111100110000111000101011000111001111011102221111221112111112212221111212212212112212121122121211112111222112111121111111111111111111111", "positions_angstrom": [[4.026, 0.804, 6.33], [3.801, 4.798, 11.968], [7.85, 9.579, 5.484], [2.606, 8.212, 10.245], [6.425, 9.243, 6.242], [7.815, 1.216, 8.698], [9.622, 6.257, 6.16], [5.628, 2.714, 8.978], [3.043, 6.676, 9.897], [0.285, 3.499, 13.968], [2.796, 5.908, 11.319], [0.784, 2.546, 5.64], [5.471, 4.987, 5.691], [0.204, 5.222, 5.459], [9.85, 6.064, 7.778], [4.667, 6.763, 9.478], [6.671, 1.73, 9.721], [5.297, 9.891, 15.542], [6.724, 6.075, 7.752], [6.308, 6.289, 9.311], [10.435, 4.656, 10.014], [9.608, 0.683, 15.75], [10.216, 4.954, 11.593], [9.876, 7.841, 5.813], [8.093, 5.905, 5.65], [5.87, 0.482, 10.306], [2.8, 4.302, 5.579], [1.184, 4.244, 7.652], [4.969, 8.626, 14.569], [7.545, 2.493, 10.841], [1.826, 6.212, 8.944], [2.779, 2.184, 9.104], [8.247, 9.658, 10.122], [4.071, 3.241, 9.12], [4.019, 3.853, 10.656], [3.598, 0.368, 7.864], [8.024, 10.09, 8.608], [1.164, 8.915, 10.665], [5.119, 7.208, 15.274], [4.524, 2.376, 6.174], [1.084, 0.961, 5.943], [5.212, 10.276, 5.858], [9.383, 9.387, 6.054], [8.662, 8.192, 10.633], [8.638, 4.985, 11.799], [1.156, 9.053, 12.287], [1.238, 4.073, 6.04], [2.177, 0.593, 8.653], [4.113, 4.438, 7.831], [2.728, 6.594, 16.359], [6.049, 7.687, 5.844], [1.488, 10.337, 9.895], [2.629, 0.649, 5.462], [10.272, 8.167, 10.204], [3.034, 3.178, 14.674], [6.734, 9.429, 7.844], [9.28, 9.691, 7.659], [1.032, 0.646, 7.53], [6.422, 4.954, 10.177], [1.516, 2.534, 14.446], [8.123, 8.707, 14.808], [10.432, 10.447, 5.361], [4.257, 4.004, 6.274], [7.501, 7.264, 9.924], [0.205, 6.377, 12.115], [7.538, 7.969, 13.528], [8.454, 8.205, 12.22], [0.467, 5.274, 8.672], [8.67, 1.991, 15.43], [3.217, 4.052, 13.29], [8.693, 2.934, 16.724], [6.55, 6.152, 6.157], [5.418, 9.806, 23.684], [7.883, 8.386, 22.341], [2.868, 9.929, 23.797], [3.697, 4.808, 18.44], [8.78, 4.313, 19.076], [0.142, 1.338, 21.766], [8.948, 8.016, 16.457], [10.391, 9.957, 23.84], [9.719, 1.382, 23.487], [6.454, 2.875, 19.866], [0.14, 8.261, 21.762], [0.517, 4.895, 14.752], [9.486, 4.72, 23.354], [0.434, 3.735, 12.373], [6.041, 8.693, 13.272], [6.5, 6.421, 20.117], [1.234, 2.866, 20.005], [0.186, 4.682, 21.707], [2.979, 6.587, 23.725], [7.907, 4.534, 22.17], [2.668, 3.056, 18.205], [0.483, 3.046, 23.634], [8.352, 6.412, 23.815], [6.639, 9.991, 22.114], [10.234, 6.701, 17.872], [4.031, 1.69, 17.528], [5.317, 4.933, 21.725], [5.19, 1.177, 19.421], [5.447, 1.33, 21.878], [0.971, 5.792, 16.523], [4.122, 8.269, 23.235], [1.812, 3.042, 22.108], [5.462, 1.275, 15.994], [2.635, 8.296, 21.821], [1.524, 9.992, 22.191], [1.022, 4.374, 17.944], [4.174, 1.082, 23.488], [4.603, 5.736, 16.772], [1.728, 10.145, 15.86], [9.544, 8.061, 23.392], [0.292, 6.472, 23.696], [5.364, 8.325, 21.508], [2.713, 4.834, 21.88], [8.081, 6.306, 16.543], [5.7, 1.773, 24.496], [0.062, 5.019, 19.677], [3.71, 0.391, 11.99], [8.57, 2.992, 24.196], [6.848, 6.361, 22.297], [7.887, 6.103, 18.522], [7.958, 0.902, 22.766], [4.861, 7.355, 18.032], [4.242, 4.97, 23.389], [5.912, 8.399, 19.43], [6.637, 10.244, 20.119], [6.5, 1.299, 17.785], [7.156, 1.604, 15.054], [3.398, 3.046, 23.558], [5.444, 4.573, 15.313], [1.354, 6.482, 20.111], [10.052, 9.385, 17.716], [5.471, 6.798, 23.671], [2.652, 1.178, 21.966], [1.606, 6.496, 22.126], [5.223, 4.462, 19.753], [1.051, 1.35, 18.008], [5.93, 4.325, 24.176], [3.983, 1.866, 14.668], [7.968, 2.566, 18.516], [4.434, 9.824, 18.985], [0.246, 8.155, 19.448], [6.76, 2.839, 23.256], [0.398, 0.168, 16.823], [9.186, 1.383, 19.433], [7.621, 8.175, 18.302], [0.916, 10.137, 20.151], [2.323, 0.171, 13.582], [9.379, 2.777, 14.194], [9.275, 6.631, 20.079], [1.921, 8.309, 18.55], [3.331, 8.857, 17.266], [7.242, 4.067, 11.441], [3.498, 8.869, 13.915], [6.223, 4.892, 18.022], [2.969, 3.931, 16.108], [6.031, 5.264, 13.858], [1.41, 7.142, 13.617], [4.91, 5.825, 12.582], [3.889, 2.763, 19.867], [6.454, 3.8, 12.952], [7.348, 6.386, 13.727], [0.367, 1.276, 19.781], [4.892, 9.473, 11.239], [0.136, 7.448, 15.342]]}, "run_times": ["melt and quench of 2 cells with the learned potential PET-MAD, 64 runs (166 atoms): 2,166 to 7,622 s each on 4 vCPUs (AMD EPYC, Intel Xeon).", "r²SCAN relaxation, 128 runs (166 atoms): 136 to 1,329 s each on 16 vCPUs (AMD EPYC, Intel Xeon).", "HSE06 single point, 4 runs (166 atoms): 404 to 640 s each on 16 vCPUs (AMD EPYC, Intel Xeon)."]}